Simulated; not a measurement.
{"formula": "LaYRh4Sn2", "space_group": "P-6m2", "property": "relaxed structure and formation energy", "method": {"name": "r²SCAN", "program": "dft", "known_error": "On alloys and other crystals with few anions or none in our tests, it missed measured formation enthalpies by 0.05 eV per atom and volumes by 1.5% on average. Its competing phases and elements may have used any of our builds. Put on one zero, their energies agreed within 0.13 meV per atom in nine of ten, but about one magnetic run in fifty ended in another state."}, "notes": ["A learned potential took the relaxation's first steps, and DFT finished it. No distortion of lower symmetry was looked for, except any that an order of spins or orbitals brings, so the crystal may be unstable against one.", "The values with spin–orbit coupling rest on a further run, with no atom moved. All the others leave it out.", "The hull is built from a list of measured and predicted phases of these elements, in the same method. Most of those were relaxed by a learned potential and then loosely by DFT, which in a few left the potential's cell as it was.", "In our tests the cohesive energies of 22 transition metals missed by 0.4 eV per atom on average, and a compound carries its elements' errors in proportion.", "The states at the Fermi level are averaged over about 0.1 eV.", "A label such as Rh1 counts that element's sites, in the structure's order.", "Our list of phases has no other structure of this formula, so none was compared.", "r²SCAN puts grey tin, the reference for Sn, about 0.1 eV per atom too far below white tin, the metal (against the real difference in Mehl et al., arXiv:2010.07168). So a metal's formation energy can be about 0.1 eV too high for each Sn atom, as our fit to measured intermetallics also finds, with a wide scatter. That changes its energy above the hull only where elemental Sn is a competing phase."], "structure": {"cell": {"a": 4.476, "c": 9.301}, "sites": [["La", "1a", 0, 0, 0], ["Y", "1d", "1/3", "2/3", 0.5], ["Rh", "2g", 0, 0, 0.3367], ["Rh", "2h", "1/3", "2/3", 0.1802], ["Sn", "2i", "2/3", "1/3", 0.2627]], "relaxed_in": "r²SCAN", "before_relaxation": {"source": "a calculated one from the Open Quantum Materials Database", "space_group": "P-6m2", "cell": {"a": 4.52, "c": 9.26}, "sites": [["La", "1a", 0, 0, 0], ["Y", "1d", "1/3", "2/3", 0.5], ["Rh", "2g", 0, 0, 0.3376], ["Rh", "2h", "1/3", "2/3", 0.1755], ["Sn", "2i", "2/3", "1/3", 0.2622]]}}, "values": {"formation_energy_eV_per_atom": -0.772, "energy_above_hull_meV_per_atom": 40, "cohesive_energy_eV_per_atom": 5.31, "band_gap_eV": 0.0, "states_at_fermi_level_per_eV_per_atom": 0.52, "unenhanced_sommerfeld_coefficient_mJ_per_K2_per_mol_of_atoms": 1.22, "density_g_per_cm3": 9.02, "volume_Å3_per_atom": 20.17, "magnetic_order": "none", "formation_energy_with_spin_orbit_eV_per_atom": -0.771, "band_gap_with_spin_orbit_eV": 0.0, "states_at_fermi_level_with_spin_orbit_per_eV_per_atom": 0.52, "dimensions_of_bonding": 3, "is_polar": false, "nearest_neighbours_Å": {"Rh–Sn": 2.67, "Y–Rh": 2.97, "La–Rh": 3.08}, "neighbours": {"La": "8 Rh (6 at 3.08 and 2 at 3.13 Å) and 6 Sn at 3.56 Å", "Y": "8 Rh (2 at 2.97 and 6 at 3.00 Å) and 6 Sn at 3.40 Å", "Rh1": "3 Sn at 2.67 Å, 4 Rh (3 at 2.97 and 1 at 3.04 Å), 3 Y at 3.00 Å and 1 La at 3.13 Å", "Rh2": "3 Sn at 2.70 Å, 4 Rh (3 at 2.97 and 1 at 3.35 Å), 1 Y at 2.97 Å and 3 La at 3.08 Å", "Sn": "6 Rh (3 at 2.67 and 3 at 2.70 Å), 3 Y at 3.40 Å and 3 La at 3.56 Å [distorted icosahedron]"}, "lowest_mixture_of_other_formulas": [{"formula": "LaRh3Sn2", "space_group": "P6mm", "share_of_atoms": 0.404, "formation_energy_eV_per_atom": -0.762, "structure_is_by_analogy": true}, {"formula": "YRh2", "space_group": "Fd-3m", "share_of_atoms": 0.26, "formation_energy_eV_per_atom": -0.774, "structure_is_from": "the Materials Project"}, {"formula": "LaRhSn", "space_group": "P-62m", "share_of_atoms": 0.173, "formation_energy_eV_per_atom": -0.937, "structure_is_from": "the Materials Project"}, {"formula": "Y4Rh7Sn6", "space_group": "Im-3m", "share_of_atoms": 0.164, "formation_energy_eV_per_atom": -0.865, "structure_is_by_analogy": true}], "energy_above_that_mixture_meV_per_atom": 40}, "notes_on_the_results": {"notes": ["The formation energy is relative to double hcp La, hcp Y (ferromagnetic in r²SCAN, unlike the real metal; the moments lower that metal by about 40 meV per Y atom), fcc Rh and grey Sn.", "No lower state came from starting with parallel or opposed spins."]}, "run_times": {"relaxation_and_ground_state": ["The learned potential PET-MAD, first guess at the structure, which DFT may not use (8 atoms): 14 s on 4 vCPUs (AMD EPYC).", "r²SCAN single point, 11 runs: from 11 s (8 atoms, 75 k-points, spin-polarised) to 31 s (16 atoms, 128 k-points, spin-polarised, light settings) on 4 vCPUs (AMD EPYC), summing to 3.8 min.", "r²SCAN relaxation (8 atoms, 324 k-points, 5 steps): 23 s on 4 vCPUs (AMD EPYC).", "r²SCAN single point with band energies (8 atoms, 405 k-points, bands at 128 k-points): 26 s on 4 vCPUs (AMD EPYC).", "r²SCAN single point with density of states (8 atoms, 196 k-points, 1,568-point k-mesh for the density of states): 17 s on 4 vCPUs (AMD EPYC).", "r²SCAN+SOC single point with density of states (8 atoms, 196 k-points, 1,568-point k-mesh for the density of states): 26 s on 16 vCPUs (AMD EPYC).", "Together these used 27 vCPU-minutes."]}}